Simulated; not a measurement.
{"subject": "a clean grain boundary", "material": "HfO2 (monoclinic)", "boundary": "(130) twin boundary", "method": "Plane-wave PAW DFT in our DFT code, at 0 K, without vibrations or spin–orbit coupling. The cell is a periodic bicrystal of 228 atoms, with two equivalent boundaries about 16 Å apart. r²SCAN relaxed its atoms (to 0.01 eV/Å, from a shaken start in place of the program's test for saddles) and its third vector, with the other two held at r²SCAN's bulk lattice. The boundary's energy is the bicrystal's excess over the perfect crystal, on the same k-points in the plane. The work of separation is the energy to part one boundary into two faces in the same repeat, so it has no plastic work and no larger reconstruction. The faces are as the cut leaves them, and may keep part of the boundary. r²SCAN relaxed the faces on a coarser mesh, and their energy is on the bicrystal's. The values in HSE06 and PBEsol are single points on r²SCAN's structures, scaled evenly to each method's own bulk volume. The bicrystal's mesh has 5 k-points (4 in HSE06), a Gaussian smearing of 0.01 eV is extrapolated to none, and the smooth cutoff's middle is 540 eV in r²SCAN, 510 eV in HSE06 and 510 eV in PBEsol. The search for lower electronic states was on for these energies.", "search": "Potentials only proposed the structures. 2,441 trials, many with annealing, varied the grains' slide and the boundary's number of atoms, in one coincidence cell alone, at the crystal's own composition. Most ran on the learned potential NEP89, and the learned potential PET-MAD ranked the best. The first two searches, which were independent, ended on the same energy. r²SCAN relaxed 4 candidates, and this is the lowest that ended soundly, or the simplest within 0.003 J/m² plus 0.7% of it. The cut is the weakest that the potential found among 51 from an anneal on formal charges, with the two weakest compared in r²SCAN.", "lab_check": "Too few measurements could be compared to pass or fail our energies of oxides' boundaries. The mean error of r²SCAN was 0.83 J/m² for 2 loosely measured polycrystals, MgO and Al₂O₃ (45% of their size). Two or three ordered boundaries stood for each.", "our_tests": "These are of samples from all our crystals. Of 62 boundaries searched again, about three times as long and from other seeds, 4 fell by 3 to 5% in energy and no other by over 1%. In 30, grains 1.7 times as thick changed the energy by 1.3% on average (at most 6.5%), and the excess volume by 0.03 Å (10% of its mean). Relaxing 13 again, with no symmetry and the program's own tolerances and test for saddles, left 12 within 0.5%, while one grain of the other transformed. On six, VASP's r²SCAN was within 3% of our DFT code's in the work of separation, and in the energy within 4%, or 0.003 J/m² for a twin of 0.02.", "doubts": ["Its work of separation is an upper bound, as a larger repeat or a further search may find a weaker cut.", "Some of these results are doubtful; see the notes after them."], "geometry": {"relation": "The upper grain is the lower one turned by 180° about the boundary's normal.", "disorientation_deg": 38, "lower_grain's_directions": {"x": "[001]"}, "r²SCAN_lattice_constants_A": [5.113, 5.182, 5.295], "r²SCAN_beta_deg": 99.5, "space_group": "P2₁/c", "in_series": ["twins by 180° about the boundary's normal"]}, "boundary_energy_J_m2": {"r²SCAN": 1.395, "HSE06": 1.383, "PBEsol": 1.329}, "work_of_separation_J_m2": {"r²SCAN": 2.49, "HSE06": 2.21, "PBEsol": 2.32}, "agreement": "The methods agree on the sign of the boundary's energy, and span 5% of r²SCAN's value. The methods agree on the sign of the work of separation, and span 11% of r²SCAN's value.", "r²SCAN_plain_faces": {"about": "r²SCAN relaxed the perfect crystal's slab, 14 Å thick or more and in its smallest repeat, at the flat cut on this plane that the potential found weakest. Where the grains' planes differ, it's the mean of their two slabs. Those faces may be polar, and then lie far above the reconstructed ones that a real crystal would have. The work to those faces is the work of that cleaving less the boundary's energy.", "work_of_cleaving_the_perfect_crystal_J_m2": 4.9, "work_of_separation_to_those_faces_J_m2": 3.5}, "r²SCAN_form": {"about": "A bond joins unlike atoms within 2.81 Å, so any between like atoms go uncounted. An atom is disturbed if its nearest shells, of twelve or more atoms, lie, as a root mean square, over a tenth of the shortest bond from their places in either grain. A hole's radius is the distance from its middle to the nearest nucleus. Counts are for one boundary.", "excess_volume_A3_per_A2": 0.29, "repeat_in_coincidence_cells": 1, "repeat's_area_A2": 84.7, "the_boundary's_plane_is": "a mirror", "disturbed_atoms_per_nm2": 54.3, "net_bonds_missing_per_nm2": 8.3, "bonds_cut_in_separation_per_nm2": 16.5, "shortest_distances_A": {"bicrystal": {"Hf–Hf": 3.26, "Hf–O": 1.94, "O–O": 2.31}, "bulk": {"Hf–Hf": 3.31, "Hf–O": 2.04, "O–O": 2.53}}, "roomiest_hole's_radius_A": {"bicrystal": 2.38, "bulk": 2.03}}, "r²SCAN_sites": {"about": "The 12 most disturbed of the boundary's unlike sites, and then the bulk's. The bulk's charges and moments are each element's mean.", "columns": ["element", "height_over_the_boundary_A", "in_each_repeat", "bonds", "shortest_bond_A", "mean_bond_A", "voronoi_volume_A3", "bader_charge_e"], "rows": [["O", 0.0, 1, 2, 1.99, 2.01, 16.4, -1.37], ["O", 0.0, 1, 3, 1.94, 2.06, 13.5, -1.32], ["O", 1.2, 2, 3, 2.02, 2.04, 12.5, -1.33], ["Hf", 0.0, 1, 5, 1.94, 2.07, 10.8, 2.7], ["Hf", 0.01, 1, 6, 1.99, 2.05, 9.3, 2.69], ["O", 0.0, 1, 3, 2.22, 2.23, 14.9, -1.41], ["Hf", 0.0, 1, 7, 2.16, 2.22, 10.4, 2.77], ["O", 0.0, 1, 3, 2.02, 2.11, 15.5, -1.34], ["O", 0.0, 1, 3, 2.08, 2.13, 13.6, -1.34], ["O", 0.0, 1, 3, 2.03, 2.04, 12.7, -1.31], ["Hf", 0.0, 1, 7, 2.04, 2.14, 9.1, 2.68], ["Hf", 1.98, 2, 6, 2.02, 2.12, 10.1, 2.71], ["Hf", "bulk", null, 7, 2.04, 2.15, 9.2, 2.73], ["O", "bulk", null, 4, 2.14, 2.2, 12.2, -1.36], ["O", "bulk", null, 3, 2.04, 2.08, 13.2, -1.36]]}, "band_edges_eV": {"about": "The bicrystal's levels are of its sampled k-points alone, which can miss their extremes by tenths of an eV, and a level within about 0.05 eV of an edge can't be told from it. The grains' edges are the perfect crystal's, aligned by the potentials at the atoms in their middles, and where the grains differ, the edge nearer to midgap is taken, and their offset alone narrows the cell's gap. A level beyond its edge, or a gap wider than the crystal's, comes from that sampling or the thin grains, and means only that no level was found in the gap there.", "r²SCAN": {"gap": 4.45, "the_perfect_crystal's_gap": 4.59, "highest_filled_level_over_the_valence_edge": 0.18, "lowest_empty_level_over_the_conduction_edge": 0.04}, "HSE06": {"gap": 5.59, "the_perfect_crystal's_gap": 5.71, "highest_filled_level_over_the_valence_edge": 0.12, "lowest_empty_level_over_the_conduction_edge": 0.01}, "PBEsol": {"gap": 3.9, "the_perfect_crystal's_gap": 3.97, "highest_filled_level_over_the_valence_edge": 0.17, "lowest_empty_level_over_the_conduction_edge": 0.12}}, "r²SCAN_other_forms": [{"repeat_in_coincidence_cells": 1, "boundary_energy_J_m2": 1.398, "excess_volume_A3_per_A2": 0.18}, {"repeat_in_coincidence_cells": 1, "boundary_energy_J_m2": 1.406, "excess_volume_A3_per_A2": 0.2}], "r²SCAN_structure": {"about": "The relaxed bicrystal, in Cartesian Å. One boundary lies at z = 15.80, and the other at about -1.", "cell": [[5.295, 0.0, 0.0], [-2.524, 15.994, 0.0], [-0.839, 4.772, 31.625]], "atoms": ["O 1.80 5.52 0.37", "O 3.21 0.10 0.46", "O -0.01 13.66 0.52", "O 0.54 0.09 0.58", "O -0.17 7.44 0.79", "Hf 0.10 11.57 0.81", "O 4.38 2.67 0.82", "Hf 0.94 3.74 0.90", "Hf 1.88 14.35 1.11", "O -1.42 9.96 1.12", "Hf 3.61 6.00 1.14", "O 1.21 9.91 1.50", "O 1.94 12.38 1.60", "O 1.76 2.28 1.95", "O -0.33 4.77 2.21", "Hf -0.71 16.25 2.30", "O 2.42 4.64 2.41", "Hf -0.04 8.61 2.45", "O 3.41 7.39 2.60", "O -0.77 11.95 2.61", "Hf 2.69 10.84 2.73", "Hf 3.59 3.02 2.80", "O -2.14 14.67 2.80", "O 0.52 14.63 2.96", "O 3.61 1.04 3.20", "O 0.84 7.07 3.49", "O -1.25 9.50 3.92", "O 1.42 9.53 3.95", "Hf 0.99 5.08 3.98", "Hf -0.81 13.33 4.07", "O 0.95 0.76 4.10", "O 2.66 12.17 4.32", "Hf 1.93 15.57 4.36", "O -0.42 3.43 4.43", "Hf 2.63 7.87 4.46", "O 2.23 3.34 4.61", "O 2.68 5.86 4.93", "O 0.03 11.85 5.22", "O 0.61 14.30 5.50", "O -2.04 14.28 5.58", "Hf 0.08 9.85 5.62", "Hf 0.91 2.07 5.67", "O 0.06 5.54 5.74", "O 4.39 0.92 5.92", "Hf 3.61 4.35 6.00", "Hf 1.81 12.62 6.11", "O 3.95 8.20 6.13", "O 1.30 8.15 6.22", "O 1.84 10.61 6.56", "O -0.78 16.61 6.81", "O 2.32 3.06 7.13", "O -0.33 3.03 7.18", "Hf -0.76 14.61 7.26", "Hf 0.03 6.85 7.32", "O -0.80 10.32 7.41", "O 3.57 5.67 7.56", "Hf 2.74 9.14 7.65", "Hf 3.53 1.39 7.72", "O 3.10 12.96 7.80", "O 0.45 12.93 7.85", "O 1.02 15.38 8.17", "O 0.93 5.38 8.41", "O 1.47 7.84 8.75", "O -1.18 7.80 8.85", "Hf 0.96 3.38 8.86", "Hf -0.84 11.64 8.98", "O -1.62 15.08 9.06", "O 2.71 10.45 9.23", "Hf 1.86 13.92 9.30", "Hf 2.69 6.15 9.36", "O 4.81 1.72 9.40", "O 2.16 1.69 9.48", "O 2.74 4.14 9.75", "O 0.09 10.14 10.05", "O 0.54 12.65 10.36", "Hf 0.14 8.13 10.51", "O 3.19 12.57 10.54", "Hf -1.68 16.42 10.61", "O 0.11 3.82 10.66", "O 1.82 15.24 10.88", "Hf 3.58 2.67 10.90", "Hf 1.78 10.92 10.99", "O 1.35 6.46 11.03", "O 4.02 6.50 11.05", "O 1.93 8.92 11.48", "O -0.84 14.95 11.78", "O -0.27 17.36 12.01", "O 2.38 17.32 12.17", "Hf -0.82 12.98 12.18", "Hf 0.08 5.16 12.24", "O 3.54 4.04 12.37", "O -0.64 8.60 12.37", "Hf 2.81 7.38 12.53", "O 0.36 11.35 12.56", "Hf 0.95 15.74 12.67", "O 3.10 11.23 12.77", "O 1.01 13.71 13.03", "O 0.83 3.62 13.38", "O 1.56 6.09 13.47", "Hf -0.84 9.99 13.83", "O 4.19 6.03 13.85", "Hf -1.63 17.64 13.87", "Hf 1.83 12.26 14.07", "O -1.61 13.32 14.15", "Hf 2.67 4.42 14.17", "O 2.94 8.55 14.19", "O 2.23 15.90 14.40", "O 2.78 2.34 14.46", "O -0.44 15.89 14.51", "O 0.97 10.47 14.61", "Hf 0.94 16.94 15.80", "O -2.34 17.92 15.80", "Hf -0.16 6.04 15.80", "O 3.90 4.42 15.80", "O 0.21 8.03 15.80", "O 1.67 13.29 15.80", "Hf -1.81 14.69 15.80", "O 1.42 4.92 15.80", "O 3.57 10.56 15.81", "Hf 1.90 9.10 15.81", "O 0.96 10.47 17.00", "O -0.44 15.89 17.08", "O 0.26 18.33 17.14", "O 2.23 15.90 17.20", "O 2.94 8.55 17.43", "Hf 2.68 4.42 17.44", "O -1.61 13.32 17.45", "Hf 1.83 12.26 17.53", "Hf -1.63 17.65 17.73", "O 4.20 6.04 17.76", "Hf -0.84 9.99 17.78", "O 1.57 6.09 18.13", "O 0.83 3.62 18.23", "O 1.01 13.71 18.58", "O 3.10 11.23 18.84", "Hf 0.95 15.74 18.92", "O 0.36 11.35 19.05", "Hf 2.82 7.38 19.09", "O 3.54 4.05 19.24", "O -0.63 8.60 19.24", "Hf 0.09 5.16 19.36", "O 2.37 17.33 19.42", "Hf -0.83 12.98 19.43", "O -0.28 17.36 19.58", "O -0.85 14.95 19.81", "O 1.93 8.92 20.13", "O 4.04 6.50 20.57", "O 1.37 6.46 20.58", "Hf 1.78 10.91 20.62", "Hf 1.06 18.66 20.69", "O 1.81 15.24 20.71", "O 0.12 3.82 20.94", "Hf -1.69 16.42 20.98", "O 3.19 12.56 21.07", "Hf 0.16 8.12 21.11", "O 0.53 12.65 21.25", "O 0.09 10.14 21.57", "O 2.77 4.14 21.87", "O -0.38 17.69 22.11", "O 2.28 17.71 22.20", "Hf 2.72 6.14 22.27", "Hf 1.85 13.93 22.30", "O 2.71 10.44 22.38", "O -1.64 15.07 22.52", "Hf -0.85 11.64 22.63", "Hf -1.57 19.37 22.73", "O -1.15 7.80 22.79", "O 1.50 7.84 22.84", "O 0.94 5.38 23.19", "O 0.99 15.38 23.41", "O 0.43 12.92 23.76", "O 3.08 12.97 23.81", "Hf 0.98 17.39 23.87", "Hf 2.78 9.12 23.97", "O 3.57 5.70 24.09", "O -0.78 10.33 24.22", "Hf 0.08 6.84 24.30", "Hf -0.79 14.62 24.34", "O -2.87 19.05 24.41", "O -0.22 19.06 24.49", "O -0.83 16.63 24.73", "O 1.84 10.63 25.03", "O 1.40 8.11 25.36", "Hf 1.77 12.64 25.49", "O -1.26 8.21 25.53", "Hf 3.62 4.34 25.62", "O 1.81 16.95 25.66", "O 0.12 5.53 25.89", "Hf -1.65 18.10 25.91", "Hf 0.15 9.85 25.98", "O 0.56 14.31 26.02", "O -2.11 14.26 26.03", "O 0.00 11.84 26.47", "O 2.78 5.81 26.79", "O -0.32 19.40 27.02", "Hf 2.76 7.79 27.17", "O -2.97 19.43 27.18", "Hf 1.84 15.61 27.24", "O 2.56 12.16 27.36", "O -1.61 16.71 27.36", "Hf -0.89 13.39 27.51", "O 1.57 9.42 27.55", "Hf 0.99 5.03 27.68", "O -1.17 9.54 27.76", "O 0.93 7.06 28.02", "O 1.10 17.14 28.37", "O 0.37 14.67 28.47", "Hf 2.77 10.78 28.82", "O -2.27 14.73 28.85", "Hf 1.04 19.11 28.87", "Hf 0.10 8.51 29.07", "O 3.54 7.45 29.15", "Hf -0.75 16.34 29.16", "O -1.01 12.21 29.17", "O -0.30 4.87 29.40", "O -0.85 18.43 29.46", "O 2.37 4.87 29.52", "O 0.97 10.29 29.60", "Hf 0.03 11.67 30.79", "O -1.64 10.21 30.80", "O 0.51 15.85 30.80", "O 1.72 12.74 30.80", "O 0.26 7.48 30.80", "Hf 3.74 6.07 30.80", "O -1.97 16.34 30.80", "O 1.74 18.84 30.80", "Hf -1.53 19.82 30.80", "Hf 2.09 14.73 30.80"]}, "notes_on_the_results": {"doubts": ["Few or none of the search's random starts led straight to this form, so a lower one may well exist."]}, "run_times": ["search for the boundary's low forms, on the learned potential NEP89 (in LAMMPS) and the learned potential PET-MAD, 2 runs: 2,315 to 2,345 s each on 16 vCPUs (AMD EPYC).", "r²SCAN relaxation of the bulk, in our DFT code (12 atoms): 27 s on 16 vCPUs (AMD EPYC).", "r²SCAN relaxation of one form of the boundary, with single points of it and of the perfect crystal, in our DFT code, 4 runs (228 atoms): 159 to 245 s each on 32 vCPUs (AMD EPYC, Intel Xeon).", "r²SCAN single points of the bicrystal and the perfect crystal, in our DFT code, 3 runs (228 atoms): 741 to 1,074 s each on 32 vCPUs (AMD EPYC 9755, Intel Xeon).", "search for the weakest cut, on the learned potential PET-MAD (228 atoms): 520 s on 16 vCPUs (Intel Xeon).", "r²SCAN relaxation and single point of the cleaved cell, in our DFT code, 2 runs (228 atoms): 1,824 to 1,831 s each on 32 vCPUs (AMD EPYC 9755).", "search for the weakest cut, by annealing on formal charges and then on the learned potential PET-MAD (228 atoms): 615 s on 16 vCPUs (AMD EPYC).", "r²SCAN relaxation and single point of the cleaved cell, in our DFT code, 2 runs (228 atoms): 51 to 58 s each on one H100.", "HSE06 relaxation of the bulk, in our DFT code (12 atoms): 187 s on 16 vCPUs (AMD EPYC).", "HSE06 single points of the bicrystal and the perfect crystal, in our DFT code (228 atoms): 190 s on one H100.", "HSE06 single point of the cleaved cell, in our DFT code (228 atoms): 199 s on one H100.", "PBEsol relaxation of the bulk, in our DFT code (12 atoms): 27 s on 16 vCPUs (AMD EPYC).", "PBEsol single points of the bicrystal and the perfect crystal, in our DFT code (228 atoms): 401 s on 32 vCPUs (AMD EPYC 9755).", "PBEsol single point of the cleaved cell, in our DFT code (228 atoms): 23 s on one H100.", "search for the perfect crystal's weakest flat cut, on the learned potential PET-MAD (108 atoms): 331 s on 8 vCPUs (AMD EPYC).", "r²SCAN relaxation and single point of the cleaved cell, in our DFT code (108 atoms): 630 s on 16 vCPUs (Intel Xeon)."]}